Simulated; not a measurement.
{"formula": "NiNpCl6", "space_group": "P-31m", "property": "magnetic ground state among collinear orders", "method": {"name": "r²SCAN+U+rVV10 (U = 2.4 eV on Ni)", "program": "dft", "known_error": "On oxides and halides with a U in our tests, it told rightly whether a magnet has a net moment or is an antiferromagnet in 158 of 184, missed measured ordered moments by 0.3 μB on average, and gave an order to 10 of 11 that really have none."}, "notes": ["The moments are spins alone, and a site's is that within a sphere whose radius is about 0.4 of its atom's shortest bond.", "A partly filled 5f shell has several states in r²SCAN, and a calculation can end in one that is up to 0.1 eV per atom above the lowest, with another gap and another ranking of the magnetic orders.", "The moments on neptunium are the spins alone, without the orbital moment, which opposes the spin and is usually as large or larger. The real moments on neptunium, and their order, may be quite different, or they may vanish.", "r²SCAN puts the filled 5f levels of neptunium too high and the empty ones too low, so the real gap may be much wider than r²SCAN's, as it was by 1.5 to 2 eV in our tests of three dioxides."], "caution": "Some of these results are doubtful; see the notes after them.", "values": {"magnetic_order": "antiferromagnetic", "kind_of_order_is_decided_in_this_method": false, "net_moment_μB_per_formula_unit": 0.0, "site_moments_μB": {"Ni": [1.65, -1.65], "Np": [2.86, -2.86], "Cl": [0.07, -0.07]}, "list_of_orders": [{"order": "the ground state's order (spins opposed in all of the Ni–Np pairs at 3.17 Å, 2/3 of the Ni–Ni pairs at 6.22 Å, 2/3 of the Np–Np pairs at 6.22 Å and none at 6.34 Å)", "energy_meV_per_magnetic_atom": -20}, {"order": "spins opposed in all of the Ni–Np pairs at 3.17 Å, 1/3 of the Ni–Ni pairs at 6.22 Å, 1/3 of the Np–Np pairs at 6.22 Å and none at 6.34 Å", "energy_meV_per_magnetic_atom": -20}, {"order": "parallel spins (no moment on Ni)", "energy_meV_per_magnetic_atom": 0}]}, "structure": {"cell": {"a": 6.232, "c": 6.347}, "sites": [["Ni", "1a", 0, 0, 0], ["Np", "1b", 0, 0, 0.5], ["Cl", "6k", 0.3132, 0, 0.2273]], "relaxed_in": "r²SCAN+U+rVV10 (U = 2.4 eV on Ni)", "starting_structure": "a calculated one from the Alexandria database"}, "ground_state": {"method": "r²SCAN+U+rVV10", "program": "dft", "energy_above_hull_meV_per_atom": 64}, "notes_on_the_results": {"notes": ["By their coarse meshes of k-points, the list's energies can be several meV off.", "The crystal's relaxation began in space group C2/m with 8 atoms in the primitive cell, and ended within 0.03 Å of the higher symmetry of space group P-31m.", "The magnetic order is undecided, since the lowest states are too close to rank with confidence. One of them has a net moment of 1.0 μB per formula unit, and the values are for another. Spins are opposed in all of the Ni–Np pairs at 3.17 Å. The spins form alternating (102) layers, 2.7 Å apart.", "This is the lowest state found from 15 collinear starts. The list's distances and energies, per Ni or Np atom, are from rougher runs with fewer k-points, on the structure relaxed from parallel spins. With the two compared states relaxed and with the full k-points, this state lies 0.2 meV per Ni or Np atom below the state that parallel spins led to. The list leaves out further states, from +7.3 up.", "Its bands and formation energy have no values with spin–orbit coupling, since the further runs for that didn't find the crystal's magnetic state again.", "The sizes of their spin moments in μB with the coupling, and in brackets without it, are: Ni 1.65 (0.03), Np 2.72 (2.86)."]}}